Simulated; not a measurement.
{"material": "amorphous SiO₂/largely crystalline HfO₂ with an oxide layer of 75% Pb and 25% Ce", "family": "dipole layers between amorphous silica and largely crystalline hafnia", "design": {"dopant": "Pb", "codopant": "Ce", "share": 25}, "added_cations_1e14_per_cm2": {"Ce": 1.81, "Pb": 5.44}, "method": "Learned potentials made this structure. NEP89 quenched the two films, and PET-MAD relaxed them, and then, with every mass set to 25 u, melted the middle of the stack at 5000 K, held it at 3200 K for 4.5 ps, cooled it to 1400 K in 9 ps and then to 100 K, and relaxed it. r²SCAN at 500 eV (PAW, Γ point, dipole correction) then relaxed it for up to 12 steps, towards 0.12 eV/Å. Atoms tagged 0 stayed where the potentials put them, and those tagged 2 moved as one body. The undoped stacks' and crystalline oxides' values were calculated beforehand in the DFT code, with the same PAW files. A threshold shift is the vacuum step of a blank, which is the same stack with a layer of HfO₂, less this stack's.", "check_against_measurements": "This method missed its check: for six elements, differences between mean shifts were 0.32 V off, where 0.25 was allowed and predicting no change gives 0.44. That supports a large change's direction, and not its size. The other quantities are unchecked. No measured shift was compared for Ce. No measured shift was compared for Pb.", "limits": "There is no silicon channel, gate metal or fixed charge, and the layer was put at the interface by hand. The potentials have no explicit long-range electrostatics. PET-MAD's energies favour large dipoles more than r²SCAN's do, so it probably exaggerates differences between layers. The slab's free faces can set its gap. The melt's height is fixed by an assumed volume for each oxide, which the added thickness mostly repeats.", "note": "This is one small glass. Its step scatters from glass to glass by 0.6 to 1.2 V, depending on the layer, so only the mean of many is a prediction. A state's shares are as the DFT code divides it among the atoms, and another division would give other shares.", "zero_of_the_shifts": "The blank only adds HfO₂ to HfO₂, which should shift nothing, yet its vacuum step lies 0.26 ± 0.05 V from that of the stack with no layer, for an unknown cause. So the zero of these shifts is unsure by about that much, and those from the blank were mostly more negative than the measured ones.", "threshold_shift_of_all_cells_V": {"mean": -0.707, "standard_error": 0.065, "cells": 122, "mean_from_the_stack_with_no_layer": -0.448}, "r2SCAN": {"vacuum_step_hafnia_less_silica_eV": -0.368, "slab_gap_eV": 1.079, "highest_filled_state_shares": {"Si": 0.0, "O": 0.94, "Hf": 0.05, "Pb": 0.01, "Ce": 0.0}, "lowest_empty_state_shares": {"Si": 0.0, "O": 0.03, "Hf": 0.0, "Pb": 0.0, "Ce": 0.96}, "threshold_shift_V": -0.899, "largest_force_left_eV_per_angstrom": 0.351, "dopants": {"Ce": {"effective_coordination_number": 3.75, "oxygen_bond_angstrom": 2.146, "share_of_its_oxygens_on_Si": 0.8, "share_of_its_oxygens_on_Hf": 0.2}, "Pb": {"effective_coordination_number": 3.37, "oxygen_bond_angstrom": 2.35, "share_of_its_oxygens_on_Si": 0.63, "share_of_its_oxygens_on_Hf": 0.53}}, "Si_O_Si_bridges": 40, "oxygens_on_one_Si": 16, "O_O_bonds": 0}, "structure_from_the_learned_potentials": {"cell_angstrom": [10.5, 10.5, 30.0], "elements": "Si O Si O O O O O O Si O O Si O O O Si O O O Si O O O Si O O O O O Si O Si Si Si Si Si Si O O O O O Si Si O O O Si O O Si O Si Si O O Si O Si O O O O Si O O O O O Si O O O O Hf O O O O Hf O O Hf O Hf Hf O O O O O Hf O Hf O Hf O Hf Hf Hf O Hf O Hf O Hf O Hf O O Hf O O Hf O Hf O O O O O O Hf Hf Hf Hf O O O O Hf O O O O O O O O O Hf O O Pb O O O Pb O O Pb O O Pb Ce Pb Ce Pb O O O", "tags": "110101100111101110000000111110101111000111001001001010011001101110010001122221121222121211112112111212122211222112112211121112211222222211112212111111111111111111", "positions_angstrom": [[8.119, 7.002, 14.078], [6.381, 1.22, 11.858], [9.562, 9.841, 6.632], [3.33, 3.231, 17.325], [8.583, 8.67, 6.024], [9.241, 6.766, 12.907], [2.853, 3.429, 14.104], [3.155, 3.699, 8.187], [9.185, 4.072, 5.927], [2.94, 6.804, 11.154], [3.227, 0.333, 9.916], [8.394, 9.958, 12.03], [5.656, 7.765, 12.353], [2.905, 9.26, 7.92], [4.938, 8.784, 9.226], [6.06, 3.251, 10.204], [3.425, 9.298, 9.415], [1.441, 1.63, 7.623], [7.373, 2.01, 6.106], [2.531, 6.176, 7.637], [7.741, 3.559, 6.558], [5.068, 5.57, 7.917], [2.299, 7.861, 5.696], [6.284, 1.317, 8.378], [6.064, 3.397, 14.439], [1.676, 2.62, 9.944], [6.613, 7.035, 13.452], [5.435, 1.873, 14.637], [7.077, 9.956, 9.913], [8.574, 0.166, 7.649], [6.477, 8.521, 9.587], [7.752, 3.458, 8.214], [2.609, 1.549, 10.786], [7.088, 2.449, 9.25], [5.546, 2.635, 11.6], [7.63, 0.442, 11.028], [7.122, 0.737, 7.122], [2.515, 6.272, 6.019], [0.587, 4.054, 7.642], [8.665, 1.249, 13.737], [9.316, 6.977, 19.168], [3.411, 5.683, 10.023], [2.121, 0.061, 5.718], [1.067, 1.28, 6.054], [2.111, 2.756, 18.312], [4.037, 5.784, 5.542], [10.129, 0.573, 5.719], [1.868, 1.038, 12.109], [3.575, 5.255, 8.471], [0.416, 9.106, 7.144], [5.772, 3.652, 12.824], [7.108, 8.424, 6.723], [7.662, 3.393, 14.686], [5.492, 5.781, 6.356], [1.964, 9.177, 6.594], [7.998, 6.03, 15.344], [3.952, 2.299, 11.468], [1.657, 3.068, 8.359], [7.347, 8.009, 8.282], [9.035, 2.788, 14.014], [6.494, 7.613, 10.926], [6.373, 9.893, 6.563], [1.595, 6.403, 11.915], [9.591, 3.664, 12.825], [0.407, 1.583, 16.113], [0.985, 2.749, 5.345], [1.237, 5.369, 5.471], [8.216, 1.723, 10.194], [6.233, 7.219, 6.09], [6.572, 4.59, 6.03], [0.334, 4.105, 6.042], [1.796, 0.947, 15.499], [10.163, 2.745, 15.219], [2.327, 8.027, 22.835], [0.564, 3.094, 24.65], [4.076, 6.913, 23.122], [5.821, 5.507, 22.636], [0.35, 8.281, 17.255], [7.568, 9.534, 20.816], [7.58, 0.287, 24.587], [5.937, 0.307, 20.493], [4.072, 3.098, 24.648], [0.57, 0.285, 24.593], [4.069, 1.662, 23.123], [0.341, 9.41, 20.359], [0.576, 6.91, 23.128], [7.434, 8.086, 19.373], [7.567, 3.096, 24.646], [7.57, 1.571, 20.995], [10.0, 0.289, 16.304], [0.764, 2.566, 17.369], [7.469, 7.706, 17.261], [9.318, 4.246, 24.223], [6.067, 1.617, 18.912], [4.098, 7.832, 18.539], [2.314, 0.25, 22.638], [9.276, 0.254, 20.392], [0.65, 6.394, 20.885], [7.739, 2.854, 19.182], [2.317, 4.245, 24.223], [2.164, 0.196, 20.499], [5.819, 2.778, 22.828], [6.486, 5.932, 16.805], [4.068, 5.537, 24.589], [0.565, 1.66, 23.121], [4.082, 8.346, 24.65], [0.782, 7.842, 19.219], [0.55, 1.347, 21.023], [5.82, 4.247, 24.217], [7.575, 8.346, 24.648], [5.826, 8.03, 22.826], [8.829, 9.215, 16.731], [4.234, 4.186, 20.362], [9.318, 5.506, 22.642], [2.564, 5.306, 20.466], [4.592, 6.621, 16.852], [9.328, 9.498, 24.219], [9.329, 8.028, 22.835], [5.547, 9.162, 19.254], [5.957, 6.504, 18.916], [7.415, 4.259, 20.616], [0.58, 8.343, 24.655], [3.566, 9.134, 17.113], [5.728, 5.381, 20.596], [9.183, 5.518, 20.532], [7.571, 1.662, 23.117], [5.828, 9.495, 24.218], [8.727, 9.531, 18.66], [4.058, 0.926, 20.998], [5.823, 0.253, 22.636], [7.566, 5.539, 24.595], [7.575, 6.913, 23.122], [4.072, 0.287, 24.592], [2.317, 2.774, 22.838], [9.324, 0.253, 22.632], [2.312, 5.502, 22.64], [9.509, 4.142, 19.205], [7.385, 4.291, 17.623], [2.628, 8.92, 19.605], [9.116, 1.545, 18.909], [0.57, 5.535, 24.6], [2.327, 9.496, 24.224], [7.53, 6.773, 21.012], [9.318, 2.78, 22.83], [3.177, 5.009, 15.911], [4.221, 7.016, 12.167], [8.63, 8.531, 14.591], [2.509, 1.252, 18.791], [1.935, 8.916, 15.783], [4.102, 6.734, 20.953], [2.407, 6.523, 18.797], [4.598, 1.05, 17.297], [1.735, 3.813, 19.451], [5.433, 4.536, 15.405], [9.682, 4.698, 17.059], [3.136, 1.613, 13.846], [10.143, 5.217, 11.43], [6.986, 10.473, 14.1], [10.224, 8.86, 12.749], [2.678, 8.264, 10.411], [7.186, 10.281, 16.102], [5.455, 9.269, 12.928]]}, "structure_after_r2SCAN": {"cell_angstrom": [10.5, 10.5, 30.0], "elements": "Si O Si O O O O O O Si O O Si O O O Si O O O Si O O O Si O O O O O Si O Si Si Si Si Si Si O O O O O Si Si O O O Si O O Si O Si Si O O Si O Si O O O O Si O O O O O Si O O O O Hf O O O O Hf O O Hf O Hf Hf O O O O O Hf O Hf O Hf O Hf Hf Hf O Hf O Hf O Hf O Hf O O Hf O O Hf O Hf O O O O O O Hf Hf Hf Hf O O O O Hf O O O O O O O O O Hf O O Pb O O O Pb O O Pb O O Pb Ce Pb Ce Pb O O O", "tags": "110101100111101110000000111110101111000111001001001010011001101110010001122221121222121211112112111212122211222112112211121112211222222211112212111111111111111111", "positions_angstrom": [[8.205, 6.892, 14.179], [6.328, 1.21, 11.916], [9.562, 9.841, 6.632], [3.413, 3.043, 17.541], [8.583, 8.67, 6.024], [9.503, 6.746, 13.21], [2.732, 3.685, 14.19], [3.155, 3.699, 8.187], [9.185, 4.072, 5.927], [3.038, 6.74, 11.196], [3.202, 0.241, 9.97], [8.328, 9.996, 12.056], [5.859, 7.616, 12.359], [2.905, 9.26, 7.92], [4.917, 8.67, 9.249], [6.031, 3.23, 10.238], [3.41, 9.214, 9.433], [1.441, 1.63, 7.623], [7.373, 2.01, 6.106], [2.531, 6.176, 7.637], [7.741, 3.559, 6.558], [5.068, 5.57, 7.917], [2.299, 7.861, 5.696], [6.284, 1.317, 8.378], [5.968, 3.206, 14.481], [1.675, 2.581, 9.929], [6.794, 6.732, 13.351], [5.187, 1.755, 14.657], [6.962, 9.958, 9.935], [8.574, 0.166, 7.649], [6.474, 8.482, 9.595], [7.752, 3.458, 8.214], [2.574, 1.49, 10.783], [7.068, 2.456, 9.263], [5.483, 2.606, 11.627], [7.54, 0.429, 11.05], [7.122, 0.737, 7.122], [2.515, 6.272, 6.019], [0.587, 4.054, 7.642], [9.074, 0.891, 13.952], [9.34, 6.769, 19.334], [3.458, 5.643, 10.024], [2.121, 0.061, 5.718], [1.067, 1.28, 6.054], [2.185, 2.569, 18.519], [4.037, 5.784, 5.542], [10.129, 0.573, 5.719], [1.783, 1.04, 12.104], [3.575, 5.255, 8.471], [0.416, 9.106, 7.144], [5.644, 3.583, 12.896], [7.108, 8.424, 6.723], [7.532, 2.789, 14.55], [5.492, 5.781, 6.356], [1.964, 9.177, 6.594], [8.029, 5.904, 15.441], [3.896, 2.264, 11.462], [1.657, 3.068, 8.359], [7.347, 8.009, 8.282], [9.113, 2.497, 14.201], [6.634, 7.545, 10.893], [6.373, 9.893, 6.563], [1.788, 6.259, 12.038], [9.767, 3.469, 13.153], [0.404, 1.458, 16.338], [0.985, 2.749, 5.345], [1.237, 5.369, 5.471], [8.163, 1.696, 10.212], [6.233, 7.219, 6.09], [6.572, 4.59, 6.03], [0.334, 4.105, 6.042], [1.74, 1.03, 15.497], [9.923, 2.577, 15.633], [2.374, 7.804, 23.008], [0.612, 2.87, 24.824], [4.123, 6.69, 23.295], [5.869, 5.283, 22.81], [0.312, 8.029, 17.423], [7.608, 9.332, 20.981], [7.628, 0.063, 24.76], [5.979, 0.118, 20.656], [4.119, 2.874, 24.822], [0.618, 0.061, 24.766], [4.117, 1.439, 23.297], [0.371, 9.215, 20.493], [0.623, 6.687, 23.302], [7.467, 7.897, 19.547], [7.615, 2.873, 24.82], [7.622, 1.377, 21.15], [10.226, 0.027, 16.551], [0.844, 2.417, 17.57], [7.506, 7.554, 17.395], [9.366, 4.023, 24.397], [6.114, 1.423, 19.061], [4.131, 7.662, 18.701], [2.362, 0.026, 22.812], [9.323, 0.068, 20.557], [0.695, 6.208, 21.043], [7.789, 2.656, 19.329], [2.365, 4.022, 24.397], [2.21, -0.012, 20.676], [5.867, 2.554, 23.002], [6.558, 5.748, 16.934], [4.116, 5.314, 24.763], [0.613, 1.436, 23.295], [4.13, 8.122, 24.824], [0.816, 7.634, 19.387], [0.602, 1.138, 21.186], [5.868, 4.024, 24.391], [7.623, 8.123, 24.821], [5.874, 7.806, 23.0], [8.816, 9.065, 16.898], [4.29, 4.011, 20.512], [9.366, 5.283, 22.816], [2.619, 5.121, 20.647], [4.672, 6.455, 16.989], [9.376, 9.275, 24.393], [9.377, 7.804, 23.008], [5.576, 8.984, 19.413], [6.01, 6.324, 19.067], [7.454, 4.063, 20.759], [0.628, 8.119, 24.829], [3.536, 8.942, 17.287], [5.78, 5.202, 20.758], [9.221, 5.319, 20.706], [7.619, 1.439, 23.291], [5.876, 9.272, 24.392], [8.734, 9.358, 18.809], [4.103, 0.719, 21.162], [5.871, 0.03, 22.81], [7.614, 5.315, 24.769], [7.623, 6.69, 23.296], [4.12, 0.063, 24.765], [2.364, 2.551, 23.012], [9.372, 0.029, 22.805], [2.36, 5.278, 22.814], [9.564, 3.954, 19.37], [7.455, 4.124, 17.755], [2.661, 8.705, 19.785], [9.172, 1.356, 19.063], [0.617, 5.312, 24.774], [2.375, 9.272, 24.397], [7.569, 6.576, 21.184], [9.366, 2.557, 23.003], [3.17, 4.92, 16.233], [4.372, 7.002, 12.117], [8.474, 8.482, 14.708], [2.564, 1.044, 18.954], [1.838, 8.836, 16.001], [4.153, 6.539, 21.121], [2.459, 6.318, 18.946], [4.622, 0.896, 17.449], [1.794, 3.616, 19.658], [5.519, 4.338, 15.527], [9.768, 4.586, 17.257], [2.901, 1.857, 13.858], [10.293, 5.204, 11.781], [6.972, 10.532, 14.247], [10.146, 9.277, 13.069], [2.674, 8.168, 10.421], [7.292, 10.307, 16.235], [5.784, 9.089, 13.047]]}, "run_times": ["melt and quench of 2 cells with the learned potential PET-MAD, 64 runs (162 atoms): 2,190 to 7,304 s each on 4 vCPUs (AMD EPYC, Intel Xeon).", "r²SCAN relaxation, 128 runs (162 atoms): 320 to 14,587 s each on 16 vCPUs (AMD EPYC, Intel Xeon).", "HSE06 single point, 3 runs (162 atoms): 591 to 923 s each on 16 vCPUs (AMD EPYC)."]}